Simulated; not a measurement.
{"material": "amorphous SiO₂/largely crystalline HfO₂ with an oxide layer of 50% Lu and 50% Tl", "family": "dipole layers between amorphous silica and largely crystalline hafnia", "design": {"dopant": "Tl", "codopant": "Lu", "share": 50}, "added_cations_1e14_per_cm2": {"Lu": 3.63, "Tl": 3.63}, "method": "Learned potentials made this structure. NEP89 quenched the two films, and PET-MAD relaxed them, and then, with every mass set to 25 u, melted the middle of the stack at 5000 K, held it at 3200 K for 4.5 ps, cooled it to 1400 K in 9 ps and then to 100 K, and relaxed it. r²SCAN at 500 eV (PAW, Γ point, dipole correction) then relaxed it for up to 12 steps, towards 0.12 eV/Å. Atoms tagged 0 stayed where the potentials put them, and those tagged 2 moved as one body. The undoped stacks' and crystalline oxides' values were calculated beforehand in the DFT code, with the same PAW files. A threshold shift is the vacuum step of a blank, which is the same stack with a layer of HfO₂, less this stack's.", "check_against_measurements": "This method missed its check: for six elements, differences between mean shifts were 0.32 V off, where 0.25 was allowed and predicting no change gives 0.44. That supports a large change's direction, and not its size. The other quantities are unchecked. No measured shift was compared for Lu. No measured shift was compared for Tl.", "limits": "There is no silicon channel, gate metal or fixed charge, and the layer was put at the interface by hand. The potentials have no explicit long-range electrostatics. PET-MAD's energies favour large dipoles more than r²SCAN's do, so it probably exaggerates differences between layers. The slab's free faces can set its gap. The melt's height is fixed by an assumed volume for each oxide, which the added thickness mostly repeats.", "note": "This is one small glass. Its step scatters from glass to glass by 0.6 to 1.2 V, depending on the layer, so only the mean of many is a prediction. A state's shares are as the DFT code divides it among the atoms, and another division would give other shares.", "zero_of_the_shifts": "The blank only adds HfO₂ to HfO₂, which should shift nothing, yet its vacuum step lies 0.26 ± 0.05 V from that of the stack with no layer, for an unknown cause. So the zero of these shifts is unsure by about that much, and those from the blank were mostly more negative than the measured ones.", "threshold_shift_of_all_cells_V": {"mean": -0.734, "standard_error": 0.084, "cells": 125, "mean_from_the_stack_with_no_layer": -0.454}, "r2SCAN": {"vacuum_step_hafnia_less_silica_eV": -1.88, "slab_gap_eV": 3.159, "highest_filled_state_shares": {"O": 0.56, "Si": 0.04, "Hf": 0.0, "Tl": 0.4, "Lu": 0.01}, "lowest_empty_state_shares": {"O": 0.4, "Si": 0.0, "Hf": 0.59, "Tl": 0.0, "Lu": 0.0}, "threshold_shift_V": -0.026, "largest_force_left_eV_per_angstrom": 0.111, "dopants": {"Lu": {"effective_coordination_number": 5.25, "oxygen_bond_angstrom": 2.201, "share_of_its_oxygens_on_Si": 0.15, "share_of_its_oxygens_on_Hf": 0.85}, "Tl": {"effective_coordination_number": 4.46, "oxygen_bond_angstrom": 2.756, "share_of_its_oxygens_on_Si": 0.82, "share_of_its_oxygens_on_Hf": 0.24}}, "Si_O_Si_bridges": 44, "oxygens_on_one_Si": 8, "O_O_bonds": 0}, "structure_from_the_learned_potentials": {"cell_angstrom": [10.5, 10.5, 29.0], "elements": "O O O O O Si O Si O O O O Si O Si O Si O Si O O O O Si O Si Si Si O Si O O O Si O Si Si O Si Si O O Si O O Si O Si O O O O O O O Si Si O O O O Si O O O O O O Si O O Si O Hf O O O O Hf Hf O O Hf O O Hf O O Hf O Hf O O O O O Hf O Hf O O O O O O O Hf O O O Hf Hf Hf O O Hf O Hf Hf O O O Hf Hf Hf O O O O O O Hf Hf Hf O O Hf O O O O O O Hf O O O O Tl Tl Tl Lu Lu O Tl Lu Lu O O O", "tags": "0001011101010110011000000001011011100000001011011100110001011111101111011222212112112211212122221211222212212112211212122211112221121112111112121111111111111111", "positions_angstrom": [[1.98, 3.914, 8.003], [7.871, 2.614, 8.121], [5.545, 5.747, 6.625], [5.049, 7.903, 10.36], [4.013, 0.08, 6.045], [3.244, 2.171, 11.184], [5.107, 4.952, 11.021], [1.227, 4.376, 11.604], [9.98, 6.447, 5.243], [8.049, 4.162, 15.259], [4.756, 4.007, 8.393], [4.382, 2.468, 15.102], [0.583, 4.335, 8.733], [7.093, 9.565, 10.012], [3.951, 8.504, 11.387], [0.914, 9.46, 8.982], [7.845, 2.907, 6.506], [2.658, 3.669, 11.362], [2.155, 10.425, 9.574], [8.814, 4.104, 5.985], [8.344, 1.584, 5.67], [6.611, 7.559, 8.302], [1.002, 4.284, 5.589], [5.262, 9.753, 6.661], [1.362, 9.98, 6.469], [8.335, 0.04, 6.193], [10.143, 5.045, 6.084], [9.273, 2.616, 12.356], [5.351, 8.254, 6.037], [5.095, 4.833, 12.673], [9.299, 1.408, 13.37], [2.798, 0.661, 8.296], [0.266, 3.202, 12.11], [5.938, 9.615, 13.567], [3.544, 1.527, 12.663], [9.176, 7.733, 5.882], [5.084, 4.227, 6.823], [10.095, 8.07, 7.178], [2.203, 3.553, 6.415], [0.196, 9.522, 7.534], [6.27, 3.27, 6.255], [4.989, 9.603, 8.248], [4.795, 1.956, 13.63], [9.394, 0.018, 7.448], [8.774, 2.07, 10.859], [5.461, 3.781, 9.897], [2.123, 1.965, 6.11], [2.492, 6.495, 13.291], [5.876, 0.758, 13.733], [7.138, 3.81, 9.978], [6.756, 10.362, 6.532], [8.835, 9.25, 5.264], [2.924, 7.468, 12.064], [4.687, 9.279, 12.587], [10.26, 2.956, 8.905], [2.582, 0.539, 6.697], [6.294, 7.138, 6.755], [3.033, 9.45, 10.467], [7.734, 7.048, 6.074], [1.896, 7.243, 14.588], [8.365, 3.916, 12.682], [7.907, 4.96, 13.844], [8.67, 6.361, 13.849], [1.312, 5.522, 12.716], [2.044, 1.237, 10.566], [10.331, 5.324, 7.686], [4.656, 2.405, 10.373], [0.745, 5.032, 10.183], [8.557, 2.913, 9.507], [5.391, 3.267, 12.923], [3.7, 4.014, 6.007], [5.982, 8.749, 9.267], [9.092, 7.32, 20.083], [1.793, 7.295, 22.229], [5.29, 0.612, 23.757], [0.042, 0.925, 21.93], [5.289, 3.419, 23.695], [1.763, 7.398, 20.094], [8.794, 2.045, 22.224], [0.58, 8.046, 16.074], [6.367, 0.964, 17.289], [1.79, 0.612, 23.752], [3.336, 3.671, 19.739], [10.468, 0.819, 18.838], [5.294, 8.672, 23.703], [5.294, 7.296, 22.233], [1.371, 9.921, 16.389], [5.283, 9.879, 19.364], [3.544, 9.961, 23.328], [1.252, 6.293, 17.152], [0.044, 9.963, 23.326], [4.144, 4.784, 16.962], [3.542, 0.926, 21.937], [8.793, 5.86, 23.754], [5.288, 5.858, 23.757], [7.047, 8.704, 21.752], [1.914, 0.781, 17.687], [0.042, 6.178, 21.935], [6.79, 4.056, 19.722], [5.324, 7.41, 20.124], [1.791, 5.859, 23.75], [3.542, 6.179, 21.934], [1.789, 3.419, 23.689], [7.042, 6.18, 21.941], [3.301, 2.671, 18.044], [3.536, 3.449, 21.74], [0.04, 4.708, 23.319], [5.762, 8.967, 15.051], [0.042, 8.699, 21.749], [2.136, 10.005, 19.28], [10.491, 2.852, 19.262], [3.538, 4.709, 23.321], [5.291, 2.045, 22.228], [5.434, 2.376, 20.07], [9.272, 6.693, 16.579], [7.044, 9.962, 23.333], [4.937, 4.888, 19.562], [1.791, 2.044, 22.221], [7.237, 8.069, 19.522], [1.796, 8.67, 23.698], [8.791, 3.421, 23.693], [0.037, 3.45, 21.736], [0.334, 6.402, 18.932], [4.991, 2.405, 16.959], [10.412, 9.508, 19.696], [6.527, 6.189, 16.315], [7.04, 3.453, 21.742], [7.043, 0.93, 21.943], [8.794, 8.671, 23.706], [0.828, 2.644, 17.347], [6.955, 8.418, 17.648], [7.041, 4.71, 23.326], [5.224, 6.194, 17.825], [3.65, 8.694, 19.626], [7.148, 5.923, 18.851], [8.797, 0.613, 23.754], [8.137, 5.183, 17.003], [1.777, 2.287, 20.16], [9.585, 4.647, 18.605], [3.793, 0.61, 16.946], [8.522, 2.425, 19.993], [3.551, 8.703, 21.747], [8.399, 9.828, 19.69], [8.794, 7.298, 22.234], [0.086, 8.339, 18.158], [6.407, 5.516, 13.335], [3.81, 5.488, 13.441], [4.033, 7.845, 17.805], [8.869, 1.185, 15.775], [7.742, 6.733, 11.198], [0.947, 10.469, 13.584], [5.258, 9.585, 16.984], [6.914, 0.836, 19.346], [1.72, 4.697, 19.125], [8.95, 9.762, 11.402], [2.084, 4.406, 16.929], [7.832, 7.849, 15.141], [6.706, 3.517, 17.816], [9.639, 8.944, 15.123], [7.346, 8.984, 13.143]]}, "structure_after_r2SCAN": {"cell_angstrom": [10.5, 10.5, 29.0], "elements": "O O O O O Si O Si O O O O Si O Si O Si O Si O O O O Si O Si Si Si O Si O O O Si O Si Si O Si Si O O Si O O Si O Si O O O O O O O Si Si O O O O Si O O O O O O Si O O Si O Hf O O O O Hf Hf O O Hf O O Hf O O Hf O Hf O O O O O Hf O Hf O O O O O O O Hf O O O Hf Hf Hf O O Hf O Hf Hf O O O Hf Hf Hf O O O O O O Hf Hf Hf O O Hf O O O O O O Hf O O O O Tl Tl Tl Lu Lu O Tl Lu Lu O O O", "tags": "0001011101010110011000000001011011100000001011011100110001011111101111011222212112112211212122221211222212212112211212122211112221121112111112121111111111111111", "positions_angstrom": [[1.98, 3.914, 8.003], [7.871, 2.614, 8.121], [5.545, 5.747, 6.625], [5.028, 7.837, 10.285], [4.013, 0.08, 6.045], [3.281, 2.106, 11.147], [5.134, 4.9, 10.99], [1.26, 4.286, 11.586], [9.98, 6.447, 5.243], [8.216, 4.019, 15.14], [4.756, 4.007, 8.393], [4.636, 2.158, 15.004], [0.583, 4.335, 8.733], [7.034, 9.59, 10.016], [3.941, 8.399, 11.328], [0.914, 9.46, 8.982], [7.845, 2.907, 6.506], [2.701, 3.599, 11.351], [2.168, 10.399, 9.567], [8.814, 4.104, 5.985], [8.344, 1.584, 5.67], [6.611, 7.559, 8.302], [1.002, 4.284, 5.589], [5.262, 9.753, 6.661], [1.362, 9.98, 6.469], [8.335, 0.04, 6.193], [10.143, 5.045, 6.084], [9.341, 2.421, 12.277], [5.351, 8.254, 6.037], [5.18, 4.744, 12.627], [9.434, 1.187, 13.256], [2.798, 0.661, 8.296], [0.297, 3.106, 12.062], [6.074, 9.449, 13.365], [3.625, 1.409, 12.593], [9.176, 7.733, 5.882], [5.084, 4.227, 6.823], [10.095, 8.07, 7.178], [2.203, 3.553, 6.415], [0.196, 9.522, 7.534], [6.27, 3.27, 6.255], [4.989, 9.603, 8.248], [4.957, 1.781, 13.468], [9.394, 0.018, 7.448], [8.832, 1.906, 10.775], [5.484, 3.726, 9.875], [2.123, 1.965, 6.11], [2.572, 6.387, 13.221], [6.064, 0.602, 13.389], [7.16, 3.721, 10.011], [6.756, 10.362, 6.532], [8.835, 9.25, 5.264], [2.908, 7.329, 11.942], [4.704, 9.074, 12.575], [10.26, 2.956, 8.905], [2.582, 0.539, 6.697], [6.294, 7.138, 6.755], [3.039, 9.416, 10.468], [7.734, 7.048, 6.074], [2.032, 7.177, 14.513], [8.363, 3.67, 12.59], [8.018, 4.778, 13.715], [8.819, 6.158, 13.629], [1.379, 5.383, 12.749], [2.046, 1.2, 10.56], [10.331, 5.324, 7.686], [4.676, 2.34, 10.316], [0.774, 5.002, 10.196], [8.576, 2.855, 9.503], [5.449, 3.17, 12.841], [3.7, 4.014, 6.007], [5.966, 8.733, 9.257], [9.289, 7.071, 19.956], [2.004, 7.07, 22.081], [5.502, 0.387, 23.608], [0.254, 0.701, 21.782], [5.501, 3.194, 23.546], [1.993, 7.177, 19.959], [9.005, 1.82, 22.076], [0.693, 7.883, 15.985], [6.594, 0.739, 17.161], [2.002, 0.388, 23.604], [3.523, 3.456, 19.588], [10.669, 0.631, 18.726], [5.506, 8.447, 23.554], [5.505, 7.071, 22.085], [1.484, 9.779, 16.296], [5.526, 9.662, 19.272], [3.755, 9.736, 23.18], [1.412, 6.096, 17.041], [0.256, 9.738, 23.178], [4.306, 4.619, 16.809], [3.754, 0.702, 21.788], [9.004, 5.635, 23.606], [5.499, 5.634, 23.608], [7.258, 8.479, 21.603], [2.101, 0.599, 17.588], [0.254, 5.954, 21.786], [6.998, 3.84, 19.564], [5.515, 7.181, 19.975], [2.002, 5.634, 23.602], [3.754, 5.954, 21.786], [2.0, 3.194, 23.541], [7.253, 5.955, 21.793], [3.476, 2.508, 17.873], [3.747, 3.224, 21.591], [0.251, 4.483, 23.17], [6.001, 8.906, 14.902], [0.254, 8.474, 21.6], [2.321, 9.785, 19.163], [10.691, 2.666, 19.122], [3.75, 4.484, 23.172], [5.503, 1.82, 22.079], [5.65, 2.153, 19.917], [9.448, 6.523, 16.363], [7.255, 9.737, 23.184], [5.126, 4.657, 19.406], [2.003, 1.819, 22.072], [7.442, 7.852, 19.386], [2.007, 8.445, 23.55], [9.002, 3.196, 23.545], [0.249, 3.225, 21.588], [0.537, 6.194, 18.838], [5.201, 2.162, 16.858], [10.625, 9.326, 19.576], [6.701, 6.039, 16.195], [7.252, 3.228, 21.593], [7.254, 0.705, 21.794], [9.006, 8.446, 23.558], [1.014, 2.46, 17.224], [7.205, 8.242, 17.528], [7.252, 4.485, 23.177], [5.398, 5.989, 17.698], [3.87, 8.512, 19.488], [7.332, 5.719, 18.713], [9.009, 0.388, 23.605], [8.328, 5.03, 16.865], [1.992, 2.057, 20.008], [9.762, 4.461, 18.458], [4.01, 0.371, 16.935], [8.727, 2.224, 19.849], [3.762, 8.478, 21.598], [8.62, 9.61, 19.594], [9.005, 7.074, 22.086], [0.252, 8.129, 18.056], [6.512, 5.382, 13.291], [3.911, 5.425, 13.396], [4.242, 7.667, 17.671], [9.119, 0.877, 15.667], [7.859, 6.662, 11.134], [1.064, 10.158, 13.361], [5.495, 9.364, 16.864], [7.154, 0.619, 19.212], [1.885, 4.478, 19.023], [9.019, 9.682, 11.163], [2.256, 4.219, 16.784], [7.982, 7.66, 14.924], [6.9, 3.322, 17.665], [9.776, 8.78, 14.968], [7.428, 8.725, 12.902]]}, "run_times": ["melt and quench of 2 cells with the learned potential PET-MAD, 64 runs (160 atoms): 1,968 to 5,215 s each on 4 vCPUs (AMD EPYC, Intel Xeon).", "r²SCAN relaxation, 125 runs (160 atoms): 128 to 1,288 s each on 16 vCPUs (AMD EPYC, Intel Xeon).", "HSE06 single point, 4 runs (160 atoms): 514 to 918 s each on 16 vCPUs (AMD EPYC, Intel Xeon)."]}